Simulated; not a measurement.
{"formula": "U2HfS6", "space_group": "C2/m", "property": "band gap", "method": {"name": "HSE06, without phonons or spin–orbit coupling", "program": "dft", "known_error": "We have no test on such magnets, and in our tests on four magnetic dioxides of actinides HSE06 missed the measured gap by 0.3 eV on average."}, "notes": ["The least direct gap is taken within one spin.", "HSE06 with spin–orbit coupling isn't set up here for magnets.", "Spin–orbit coupling, which is left out, splits a partly filled f shell, and may change this gap markedly.", "Coordinates of k are in the reciprocal axes of the conventional cell.", "The remaining notes are on the crystal's structure and ground state.", "A partly filled 5f shell has several states in r²SCAN, and a calculation can end in one that is up to 0.1 eV per atom above the lowest, with another gap and another ranking of the magnetic orders.", "The ground state's moments on uranium are the spins alone, without the orbital moments that spin–orbit coupling brings. The real moments on uranium, and their order, may be quite different, or they may vanish.", "r²SCAN puts the filled 5f levels of uranium too high and the empty ones too low, which can close a gap, and then makes its magnetic order unreliable.", "r²SCAN+rVV10 can give a metal moments that are too large, or that the real one lacks, and can choose the wrong order."], "caution": "Some of these results are doubtful; see the notes after them.", "structure": {"cell": {"a": 13.499, "b": 3.898, "c": 8.917, "beta": 100.34}, "sites": [["U", "4i", 0.3361, 0, 0.6764], ["Hf", "2a", 0, 0, 0], ["S", "4i", 0.024, 0, 0.288], ["S", "4i", 0.3028, 0, 0.3671], ["S", "4i", 0.3718, 0, 0.9831]], "relaxed_in": "r²SCAN+rVV10", "starting_structure": "a calculated one from the Alexandria database"}, "values": {"band_gap_eV": 1.92, "gap_type": "indirect", "valence_top_at": "Γ", "conduction_bottom_at": "zone-boundary point k = (1, 0, −0.5)", "least_direct_gap_eV": 2.05, "least_direct_gap_at": "Γ", "band_gap_with_spin_orbit_eV": null}, "ground_state": {"method": "r²SCAN+rVV10", "program": "dft", "energy_above_hull_meV_per_atom": 102, "band_gap_eV": 0.0, "band_gap_with_spin_orbit_eV": 0.0, "magnetic_order": "ferromagnetic", "kind_of_order_is_decided_in_this_method": false}, "notes_on_the_results": {"notes": ["Both edges belong to the majority spin.", "HSE06's state is the lower of two that were found with the d or f orbitals filled differently, by 6 meV per atom.", "The structure was relaxed as a metal's, since r²SCAN+rVV10 leaves it no gap.", "The remaining notes are on the crystal's structure and ground state.", "The magnetic order is undecided, since the lowest states are too close to rank with confidence."]}, "run_times": {"this_property": ["HSE06 single point with band energies, 2 runs (9 atoms, 60 k-points, bands at 11 k-points, spin-polarised): 12 to 22 min each on 16 vCPUs (Intel Xeon).", "PBEsol+U single point, 3 runs (9 atoms, 15 k-points, spin-polarised): 13 s to 2.7 min each on 4 vCPUs (Intel Xeon), summing to 3.5 min.", "PBEsol+U search for the lowest filling of the orbitals (9 atoms, 15 k-points, spin-polarised, light settings): 99 s on 4 vCPUs (Intel Xeon).", "Together these used 9.5 vCPU-hours."]}}